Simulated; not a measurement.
{"property": "binding energies and charge levels of a defect pair", "host": "monoclinic ZrO₂", "formula": "ZrO2", "space_group": "P2_1/c", "defect": "Ga on a site of Zr next to an interstitial F", "symbol": "Ga_Zr–F_i", "method": "The defects' values and the gaps are calculated by DFT, and not measured. The main ones are the hybrid HSE06's, with PBE0's and r²SCAN's beside them where those were obtained. The program is the DFT code, a plane-wave PAW code, at 420 eV, with one mean-value k-point in each supercell. In every functional the cell is held at r²SCAN's lattice, and the host's sites and the distances between them are r²SCAN's. At each charge r²SCAN relaxed many starts in the small cell (sites, bonds made or broken, spins and random moves), and the best of those in the main cell. HSE06 then relaxed the best few at the charges that might be stable, with further starts where a carrier might settle on one atom. PBE0, whose gap is wider, relaxed HSE06's lowest states again. Charged cells have Kumagai and Oba's correction (Phys. Rev. B 89, 195205), by our own code, with the static permittivity. Band edges are the perfect crystal's in the same functional, a hybrid's from a coarse mesh plus r²SCAN's change to a fine one, and they aren't shifted to the measured gap. As a check of the size, r²SCAN's lowest structures were relaxed again in the large cell. There is no spin–orbit coupling, dispersion term or vibrational energy. Each run's spin is collinear and fixed. Open shells with no net spin were tried only on dangling bonds in a covalent crystal, or where some moments had turned over by themselves. Holes on separate anions were mostly tried only with parallel spins, so their net spin is undecided.", "known_error": "Against 60 measured levels of pairs, most of them in Si and none a deep one in an oxide, this method's HSE06 missed by 0.09 eV on average and by at most 0.42, so close levels or spins may be in the wrong order, and 14 of the 60 came out metastable or at or beyond a band's edge. Against 18 measured binding energies HSE06 missed by 0.21 eV on average and by at most 0.74, nearly always binding too strongly. Other functionals' values weren't checked against measurements. Levels in wide-gap oxides and nitrides are probably less sure, since they move with the share of exact exchange. The large cell moved about 95% of r²SCAN's levels and bindings by 0.09 eV or less, though it tends to move a layered host's further. Searching 61 defects again, with three times the random moves, found a lower state in HSE06 for 5 of them, by 0.2 to 0.5 eV, and at 7 of 183 stable charges.", "definitions": "The two parts are nearest neighbours of their kinds of site, and an interstitial lies beside its partner or on an atom beside it. A binding energy is the separate parts' energy less the pair's, so it's positive where they attract. At a fixed charge the parts share it in the cheapest way that their counted states allow, which may leave a hole (h⁺) or an electron (e⁻) to the crystal. At a given Fermi level each has its own stable charge, and electrons come and go at that level. A neutral defect is the lowest of its neutral state and its charged ones with their carriers given to the crystal, at the band's edge or self-trapped. Each charge has the lowest sites, shape and spin that were found for it, so a level may join states on unlike sites. Levels are thermodynamic. Stable charges, structures and unlabelled values are HSE06's. A level at or just beyond an edge is of a localised state, and may lie inside the real gap, above all where HSE06's is too narrow. Another functional's values are for the same charges, from its own valence band, and may lie outside its own gap. They're left out where no such state was obtained in it, or its lowest isn't counted. A state isn't counted if a carrier has over 30% of its weight spread on the far half of the atoms, so shallow, hydrogen-like levels are missing, and such a donor or acceptor shows as charged across the gap. Nor is one in which the host breaks down at an extreme charge, by joining its anions with more holes than the parts bring or by further atoms leaving their sites, though most that have a milder charge's shape do count, as do most pairs with v_O at +2. Such states weren't searched in full. A state's energy is its cell's less the perfect cell's, with its electrons exchanged at the valence band's top and no reservoir for its atoms. Its nearest atoms are in Å from its middle. An atom's moment is the spin in its share of the cell, which can be a neighbour's dangling bond's. A small v is a vacancy.", "notes_with_values_in_HSE06_unless_they_name_another_method": ["Some of these results are doubtful; see the notes after them."], "band_gap_eV": {"HSE06": 5.21, "PBE0": 5.97, "r2SCAN": 4.16}, "binding_energies": {"at_fixed_charge": [{"reaction": "Ga_Zr(0) + F_i(+1) → Ga_Zr–F_i(+1)", "doubt": "Undecided, since in HSE06 it would move by -0.9 eV with the rearranged states that aren't counted.", "binding_eV": {"HSE06": 2.29, "r2SCAN": 1.89}}, {"reaction": "Ga_Zr(0) + F_i(0) → Ga_Zr–F_i(0)", "binding_eV": {"HSE06": 2.23, "PBE0": 2.22, "r2SCAN": 1.87, "r2SCAN_in_the_large_cell": 1.85}}, {"reaction": "Ga_Zr(-1) + F_i(-1) → Ga_Zr–F_i(-2)", "binding_eV": {"HSE06": 0.18, "PBE0": 0.19, "r2SCAN": 0.21, "r2SCAN_in_the_large_cell": 0.26}}], "by_fermi_level_in_HSE06": [{"fermi_level": "the host's own trapped hole's", "reaction": "Ga_Zr(+2) + F_i(+1) + 2 e⁻ → Ga_Zr–F_i(+1)", "doubt": "Undecided, since in HSE06 it would move by -1.8 eV with the rearranged states that aren't counted.", "binding_eV": {"HSE06": 1.9}}, {"fermi_level": "mid-gap", "reaction": "Ga_Zr(-1) + F_i(-1) → Ga_Zr–F_i(-2)", "binding_eV": {"HSE06": 0.18}}, {"fermi_level": "the conduction band's bottom", "reaction": "Ga_Zr(-1) + F_i(-1) → Ga_Zr–F_i(-2)", "binding_eV": {"HSE06": 0.18}}], "between_neutral_defects_in_HSE06": {"binding_eV": {"HSE06": 2.23}, "with_their_carriers_in_the_crystal": []}}, "stable_charges_in_HSE06": [1, 0, -2], "charge_transition_levels": [{"transition": "(+1/0)", "above_valence_band_eV": {"HSE06": 0.58, "r2SCAN": -0.04}, "below_conduction_band_in_HSE06_eV": 4.63}, {"transition": "(0/-2)", "above_valence_band_eV": {"HSE06": 2.07, "PBE0": 2.45, "r2SCAN": 1.23, "r2SCAN_in_the_large_cell": 1.2}, "below_conduction_band_in_HSE06_eV": 3.14}], "levels_of_metastable_charges_between": [{"transition": "(0/-1)", "above_valence_band_eV": {"HSE06": 2.36, "r2SCAN": 1.38}, "below_conduction_band_in_HSE06_eV": 2.85}, {"transition": "(-1/-2)", "above_valence_band_eV": {"HSE06": 1.77, "r2SCAN": 1.08}, "below_conduction_band_in_HSE06_eV": 3.43}], "parts_alone": {"Ga_Zr": {"stable_charges_in_HSE06": [2, 1, 0, -1], "charge_transition_levels": [{"transition": "(+2/+1)", "above_valence_band_eV": {"HSE06": 0.26, "PBE0": 0.63}, "below_conduction_band_in_HSE06_eV": 4.95}, {"transition": "(+1/0)", "above_valence_band_eV": {"HSE06": 0.48, "PBE0": 0.86}, "below_conduction_band_in_HSE06_eV": 4.73}, {"transition": "(0/-1)", "above_valence_band_eV": {"HSE06": 0.78, "PBE0": 1.17, "r2SCAN": 0.15, "r2SCAN_in_the_large_cell": 0.14}, "below_conduction_band_in_HSE06_eV": 4.42}]}, "F_i": {"stable_charges_in_HSE06": [1, 0, -1], "charge_transition_levels": [{"transition": "(+1/0)", "above_valence_band_eV": {"HSE06": 0.52, "PBE0": 0.9, "r2SCAN": -0.06, "r2SCAN_in_the_large_cell": -0.05}, "below_conduction_band_in_HSE06_eV": 4.69}, {"transition": "(0/-1)", "above_valence_band_eV": {"HSE06": 1.3, "PBE0": 1.68, "r2SCAN": 0.65, "r2SCAN_in_the_large_cell": 0.66}, "below_conduction_band_in_HSE06_eV": 3.91}]}}, "states": [{"method": "HSE06", "charge": 1, "stable_for_fermi_levels_eV": [0.0, 0.58], "net_spin_μB": 1, "structure": "One O lies between the sites, with 1 O at 1.44 Å and 3 Zr at 2.18 to 2.62 Å. One F lies 0.83 Å from a 3-fold site of O, with 2 Zr at 2.17 to 2.21 Å, 6 O at 2.39 to 2.60 Å and 1 Ga at 2.48 Å. One Ga lies on a 7-fold site of Zr, with 5 O at 1.88 to 2.15 Å. Its largest moments, in μB, are 0.87 on O.", "energy_eV": {"HSE06": -397.042}, "of_which_Kumagai_Oba_correction_eV": 0.028, "nearest_atoms": ["O 0.08 0.03 -1.92", "F -0.66 -0.77 0.20", "Ga 0.58 0.74 1.72", "O 0.20 -1.08 -2.85", "O -1.08 1.54 1.32", "O 1.24 1.86 3.11", "O 1.80 -0.51 0.82", "O 1.63 2.08 0.50", "O -0.64 -0.79 2.60", "Zr 0.96 -1.74 -0.87", "Zr 1.43 0.58 -3.55", "Zr -1.94 0.89 -0.50", "O -3.14 -0.66 0.79", "O 2.55 -0.63 -1.82", "O -0.74 -2.88 -1.29", "O -0.74 2.38 -1.21", "O -0.27 1.69 -3.92", "O 1.77 -0.72 3.56", "O -2.65 -0.63 -1.85", "O 2.12 2.00 -2.13", "Zr -2.43 -2.15 2.15"], "next_state_found": {"method": "HSE06", "higher_by_eV": {"HSE06": 1.95}, "net_spin_μB": 3, "structure": "One F lies between the sites, with 2 Zr at 2.15 to 2.37 Å and 6 O at 2.16 to 2.78 Å. One Ga lies 0.31 Å from a 7-fold site of Zr, with 5 O at 1.89 to 2.11 Å. Those two atoms are 3.06 Å apart. Its largest moments, in μB, are 0.84 on O, 0.81 on O, 0.65 on O, 0.32 on O and 0.20 on F."}}, {"method": "HSE06", "charge": 0, "stable_for_fermi_levels_eV": [0.58, 2.07], "net_spin_μB": 0, "structure": "One O lies between the sites, with 1 O at 1.44 Å and 3 Zr at 2.17 to 2.58 Å. One F lies 0.88 Å from a 3-fold site of O, with 2 Zr at 2.15 to 2.18 Å, 7 O at 2.39 to 2.78 Å and 1 Ga at 2.52 Å. One Ga lies on a 7-fold site of Zr, with 5 O at 1.90 to 2.35 Å.", "energy_eV": {"HSE06": -396.466}, "of_which_Kumagai_Oba_correction_eV": 0, "nearest_atoms": ["O 0.15 0.16 -1.97", "F -0.66 -0.73 0.09", "Ga 0.51 0.57 1.89", "O 0.24 -0.96 -2.88", "O -0.59 -0.83 2.56", "O -1.00 1.59 1.27", "O 1.27 1.93 3.04", "O 1.83 -0.40 0.76", "Zr 1.02 -1.64 -0.92", "Zr 1.48 0.68 -3.61", "Zr -1.85 0.98 -0.56", "O 1.81 -0.59 3.47", "O -3.08 -0.55 0.73", "O -0.67 -2.81 -1.36", "O 2.61 -0.53 -1.88", "O -0.68 2.50 -1.26", "O 1.79 2.26 0.38", "O -0.21 1.79 -3.98", "O -2.58 -0.54 -1.91", "O 2.19 2.10 -2.21", "Zr -2.24 -1.99 2.10"], "next_state_found": {"method": "HSE06", "higher_by_eV": {"HSE06": 1.68}, "net_spin_μB": 2, "structure": "One O lies between the sites, with 3 O at 2.07 to 2.62 Å, 3 Zr at 2.20 to 2.28 Å and 1 F at 2.41 Å. One F lies between the sites, with 3 Zr at 2.16 to 2.72 Å, 6 O at 2.33 to 2.70 Å and 1 Ga at 2.60 Å. One Ga lies on a 7-fold site of Zr, with 5 O at 1.88 to 2.14 Å. A 3-fold site of O is empty, 1.48 Å from the O, 1.09 Å from the F and 2.29 Å from the Ga. Its largest moments, in μB, are 0.85 on O, 0.62 on O and 0.36 on O."}}, {"method": "HSE06", "charge": -1, "stable_for_fermi_levels_eV": null, "net_spin_μB": 1, "structure": "One O lies between the sites, with 4 O at 2.07 to 2.68 Å, 3 Zr at 2.21 to 2.28 Å and 1 F at 2.38 Å. One F lies between the sites, with 3 Zr at 2.15 to 2.68 Å, 7 O at 2.38 to 2.78 Å and 1 Ga at 2.62 Å. One Ga lies on a 7-fold site of Zr, with 5 O at 1.90 to 2.29 Å. A 3-fold site of O is empty, 1.51 Å from the O, 1.08 Å from the F and 2.35 Å from the Ga. Its largest moments, in μB, are 0.63 on O and 0.35 on O.", "energy_eV": {"HSE06": -394.103}, "of_which_Kumagai_Oba_correction_eV": 0.111}, {"method": "HSE06", "charge": -2, "stable_for_fermi_levels_eV": [2.07, 5.21], "net_spin_μB": 0, "structure": "One O lies between the sites, with 3 Zr at 2.03 to 2.32 Å, 1 F at 2.39 Å and 3 O at 2.41 to 2.63 Å. One F lies between the sites, with 3 Zr at 2.16 to 2.48 Å, 7 O at 2.39 to 2.79 Å and 1 Ga at 2.68 Å. One Ga lies on a 7-fold site of Zr, with 5 O at 1.90 to 2.31 Å. A 3-fold site of O is empty, 1.29 Å from the O, 1.26 Å from the F and 2.36 Å from the Ga.", "energy_eV": {"HSE06": -392.33}, "of_which_Kumagai_Oba_correction_eV": 0.364, "nearest_atoms": ["O 0.26 0.43 -1.52", "F -0.74 -1.00 0.11", "Ga 0.60 0.61 1.79", "Zr -1.55 0.96 -0.76", "O -0.53 -0.75 2.49", "O -0.91 1.58 1.13", "O 1.32 1.99 2.92", "O 1.89 -0.35 0.68", "Zr 0.95 -1.51 -1.14", "O 1.85 -0.53 3.35", "Zr 1.36 0.57 -3.56", "O 0.45 -1.23 -3.26", "O -3.06 -0.52 0.59", "O -0.61 -2.82 -1.54", "Zr -2.15 -1.92 1.94", "O -0.75 2.78 -1.34", "O 1.84 2.33 0.26", "O 2.67 -0.50 -1.99", "O 2.21 2.12 -2.34", "O -1.07 -3.50 1.22", "O -2.48 -0.51 -2.08", "O -0.27 1.74 -4.00"], "next_state_found": {"method": "HSE06", "higher_by_eV": {"HSE06": 0.07}, "net_spin_μB": 0, "structure": "One Ga lies on a 7-fold site of Zr, with 5 O at 1.89 to 2.41 Å. One F lies between the sites, with 3 Zr at 2.22 to 2.43 Å and 8 O at 2.37 to 2.86 Å. One O lies between the sites, with 3 Zr at 2.03 to 2.42 Å, 1 F at 2.37 Å, 3 O at 2.45 to 2.59 Å and 1 Ga at 2.62 Å. A 3-fold site of O is empty, 2.32 Å from the Ga, 1.34 Å from the F and 1.11 Å from the O."}}, {"method": "HSE06", "charge": -3, "stable_for_fermi_levels_eV": null, "net_spin_μB": 1, "structure": "One F lies between the sites, with 3 Zr at 2.16 to 2.44 Å and 6 O at 2.29 to 2.62 Å. One Ga lies 0.37 Å from a 7-fold site of Zr, with 3 O at 1.92 to 2.01 Å. Those two atoms are 3.04 Å apart. Its largest moments, in μB, are 0.52 on Ga.", "energy_eV": {"HSE06": -386.748}, "of_which_Kumagai_Oba_correction_eV": 0.772}, {"method": "HSE06", "charge": -4, "stable_for_fermi_levels_eV": null, "net_spin_μB": 0, "structure": "One Ga lies on a 7-fold site of Zr, with 6 O at 2.12 to 2.68 Å. One F lies between the sites, with 3 Zr at 2.16 to 2.63 Å and 6 O at 2.30 to 2.70 Å. Those two atoms are 2.90 Å apart.", "energy_eV": {"HSE06": -381.565}, "of_which_Kumagai_Oba_correction_eV": 1.331}], "search": {"charges_tried": [-6, -5, -4, -3, -2, -1, 0, 1], "r2SCAN_relaxations_in_the_small_cell": 502, "r2SCAN_relaxations_in_the_main_cell": 66, "HSE06_relaxations": 34}, "host_crystal": {"lattice": "relaxed in r²SCAN", "primitive_cell_Å": ["5.1540 0.0000 -0.0098", "0.0000 5.2256 0.0000", "-0.8618 0.0000 5.2606"], "atoms_Å": ["Zr 0.9036 0.2201 1.5249", "Zr 3.3885 5.0055 3.7259", "Zr 3.8195 2.8328 1.0956", "Zr 0.4727 2.3927 4.1552", "O -0.1904 3.8812 2.7459", "O 4.4826 1.3444 2.5049", "O 4.0516 1.2684 5.1352", "O 0.2405 3.9572 0.1156", "O 1.6574 0.8734 3.4432", "O 2.6348 4.3522 1.8076", "O 2.2039 3.4861 4.4379", "O 2.0883 1.7394 0.8129"], "static_permittivity_in_r2SCAN_xx_yy_zz": [22.5, 21.0, 16.8], "supercells": {"small": {"atoms": 72, "nearest_image_Å": 9.6}, "main": {"atoms": 144, "nearest_image_Å": 12.5, "matrix": [[-1, -2, -1], [1, -2, 1], [-2, 1, 1]], "k_point": [0.23, -0.23, 0.208]}, "large": {"atoms": 288, "nearest_image_Å": 16}}}, "notes_on_the_results": {"notes_with_values_in_HSE06_unless_they_name_another_method": ["Ga_Zr–F_i(+1) is metastable: in r²SCAN the same atoms are 0.16 eV lower as another defect, which isn't counted and wasn't itself searched. There: One F lies on a 3-fold site of O, with 2 Zr at 2.18 to 2.31 Å, 1 Ga at 2.35 Å and 5 O at 2.42 to 2.73 Å. One Ga lies 0.40 Å from a 7-fold site of Zr, with 5 O at 1.91 to 2.07 Å and 1 F at 2.35 Å. One O lies 0.88 Å from a 3-fold site of O, with 1 O at 1.36 Å and 2 Zr at 2.29 to 2.30 Å. Its largest moments, in μB, are 0.45 on O and 0.37 on O.", "Ga_Zr–F_i(+1) wasn't searched in full, and its shape wasn't carried to further charges.", "Ga_Zr(+1) has a state in which atoms of the host have joined or left their sites to take the further holes, which isn't counted. It would lie under the less positive charges for a Fermi level below 1.09 eV. The state that is given lies 0.91 eV above it.", "Ga_Zr(+2) has a state in which atoms of the host have joined or left their sites to take the further holes, which isn't counted. It would lie under the less positive charges for a Fermi level below 0.99 eV. The state that is given lies 1.46 eV above it.", "F_i(+1) is metastable: in r²SCAN the same atoms are 1.61 eV lower as another defect, which isn't counted and wasn't itself searched. There: One F lies on a 3-fold site of O, with 3 Zr at 2.17 to 2.27 Å and 5 O at 2.39 to 2.73 Å. One O lies 0.77 Å from a 3-fold site of O, with 1 O at 1.47 Å and 3 Zr at 2.17 to 2.36 Å. Those two atoms are 2.39 Å apart.", "F_i(+1) is metastable: in HSE06 the same atoms are 0.39 eV lower as another defect, which isn't counted and wasn't itself searched. There: One O lies between the sites, with 3 O at 2.06 to 2.31 Å, 3 Zr at 2.28 to 2.73 Å and 1 F at 2.39 Å. One F lies on a 3-fold site of O, with 3 Zr at 2.18 to 2.28 Å and 5 O at 2.39 to 2.70 Å. Those two atoms are 2.39 Å apart. Its largest moments, in μB, are 1.18 on O, 0.43 on O, 0.29 on O and 0.10 on O.", "F_i(0) has more of the host's atoms off their sites than at -1, so its further carriers may be held by the rearranged host as much as by the defect.", "In r²SCAN, at some Fermi levels, the atoms of F_i are lower as another defect of charge +1, which isn't counted. There: One F lies on a 3-fold site of O, with 3 Zr at 2.17 to 2.27 Å and 5 O at 2.39 to 2.73 Å. One O lies 0.77 Å from a 3-fold site of O, with 1 O at 1.47 Å and 3 Zr at 2.17 to 2.36 Å. Those two atoms are 2.39 Å apart.", "In HSE06 the host traps a hole by itself, 0.17 eV from the band's edge, so a further one that a defect holds no more than 0.05 eV deeper isn't counted."]}, "run_times": ["search of many r²SCAN relaxations, four at a time, in the small cell, 11 runs (72 to 73 atoms): 860 to 2,037 s each on 16 vCPUs (AMD EPYC, Intel Xeon).", "r²SCAN relaxation, in the main cell, 67 runs: 39 to 319 s each on 8 vCPUs (AMD EPYC, Intel Xeon).", "HSE06 band edges, in the primitive cell (12 atoms): 15 s on 32 vCPUs (AMD EPYC).", "r²SCAN band edges, in the primitive cell, 2 runs (12 atoms): 4 to 33 s each on 32 vCPUs (AMD EPYC).", "HSE06 relaxation, in the main cell, 35 runs: 6 to 22 s each on one H100.", "r²SCAN relaxation, in the large cell, 3 runs: 4 to 6 s each on one H100.", "PBE0 relaxation, in the main cell, 3 runs: 5 to 7 s each on one H100.", "PBE0 band edges, in the primitive cell (12 atoms): 13 s on 32 vCPUs (AMD EPYC)."]}